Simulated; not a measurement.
{"formula": "Y8NiPd2", "space_group": "C2/m", "property": "orbital make-up of the electronic states", "method": {"name": "r²SCAN, with Löwdin's projections of the states", "program": "our DFT code", "known_error": "In our tests on 61 crystals, our DFT code and VASP agreed within 0.05 eV on a centre and 1 point on a share nine times in ten, but another choice of orbitals often changes a share by 10 to 60% of itself, and typically moves a centre by 0.1 eV, or by 0.3 for an early metal's d and 0.7 for a metal's p."}, "notes": ["Our DFT code projects the states on free atoms' orbitals, made orthogonal by Löwdin's method, and our own script averages over energy, so counts and shares are approximate.", "A shell's centre is the mean energy of the middle 80% of its filled states, over all its element's atoms, and its marks are the means around their 10% and 90% points. Its count includes its share of the bonds, so a formally empty shell has one too.", "Energies are from the Fermi level, and states are counted down to −12 eV, or −17 for Y 4d. A shell may have gaps between its marks, so its centre is a mean and needn't be a level. Weight in a distant band can pull a mark far out, and the centre too.", "Densities of states are of both spins, and are converged to about 5%, except beside narrow peaks and in dips. Those at the Fermi level are averaged over about 0.1 eV, so beside a steep edge they take in its tail.", "The rest of the states lies in shells that aren't named, such as most elements' outer s, or in no orbital, as between the atoms. Most metals' empty p shells aren't projected on, so their neighbours' counts and shares take in part of that weight.", "The d shell of Y is wide enough to take in part of the neighbours' states, so its weight in the filled states and at the Fermi level can be too high.", "The remaining notes are on the crystal's structure and ground state.", "r²SCAN can give a metal moments that are too large, or that the real one lacks, and can choose the wrong order."], "caution": "The crystal's structure or ground state is in some doubt; see the notes after the results.", "structure": {"cell": {"a": 17.322, "b": 5.121, "c": 6.722, "beta": 105.38}, "sites": [["Y", "4i", 0.0893, 0, 0.4434], ["Y", "4i", 0.1642, 0, 0.9749], ["Y", "4i", 0.2974, 0, 0.6796], ["Y", "4i", 0.4666, 0, 0.2105], ["Ni", "2a", 0, 0, 0], ["Pd", "4i", 0.3107, 0, 0.2748]], "relaxed_in": "r²SCAN", "starting_structure": "a calculated one from the Alexandria database"}, "values": {"filled_shells": {"Y 4d": {"electrons_per_atom": 2.1, "centre_eV": -1.35, "lower_mark_eV": -3.4, "upper_mark_eV": -0.2}, "Ni 3d": {"electrons_per_atom": 8.8, "centre_eV": -2.0, "lower_mark_eV": -2.6, "upper_mark_eV": -1.3}, "Pd 4d": {"electrons_per_atom": 9.2, "centre_eV": -3.39, "lower_mark_eV": -3.7, "upper_mark_eV": -2.9}}, "states_at_the_fermi_level_per_eV_per_atom": 0.89, "mean_states_per_eV_per_atom_in_ranges_from_the_fermi_level": {"−1.5 to 0 eV": 0.83, "−0.3 to 0 eV": 1.1, "0 to 0.3 eV": 0.84, "0 to 1.5 eV": 1.03}, "shares_at_the_fermi_level_percent": {"Y 4d": 75, "Ni 3d": 4, "Pd 4d": 3, "the rest": 18}, "states_at_the_fermi_level_per_eV_per_atom_of_its_element": {"Y 4d": 0.92, "Ni 3d": 0.35, "Pd 4d": 0.16}}, "ground_state": {"method": "r²SCAN", "program": "our DFT code", "energy_above_hull_meV_per_atom": 68, "magnetic_order": "antiferromagnetic", "kind_of_order_is_decided_in_this_method": false}, "notes_on_the_results": {"notes": ["Within 1.5 eV of the Fermi level the density of states, per eV and atom and averaged over about 0.1 eV, is highest (1.64) at the upper end of that range. Within 1.5 eV of the Fermi level it is lowest (0.51) at −1.15 eV.", "The remaining notes are on the crystal's structure and ground state.", "The magnetic order is undecided, since the lowest states are too close to rank with confidence."]}, "run_times": {"this_property": ["Our DFT code, r²SCAN single point with density of states (22 atoms, 126 k-points, 520-point k-mesh for the density of states, spin-polarised): 5.1 min on 32 vCPUs (AMD EPYC).", "Our DFT code, r²SCAN single point with density of states (22 atoms, 126 k-points, 520-point k-mesh for the density of states, spin-polarised): 12 min on 16 vCPUs (AMD EPYC).", "Together these used 6.0 vCPU-hours."]}}